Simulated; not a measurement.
{"formula": "Rb3K2InI6", "space_group": "C2/m", "property": "spin–orbit splittings at the band edges", "method": {"name": "r²SCAN with spin–orbit coupling", "program": "dft", "known_error": "In our tests on 11 semiconductors with no atom heavier than tellurium, r²SCAN's split-off energies were typically 5% under the measured ones (in Carrier and Wei, arXiv:cond-mat/0403409), while its gaps are usually too narrow, and its spin splittings have had only one test against measurement (Sakano et al., arXiv:1205.3005)."}, "notes": ["The bands, and so the gap, were made self-consistent with spin–orbit coupling, with no atom moved.", "The crystal has an inversion, which with time reversal keeps every level twofold, so no band's spins are split.", "Coordinates of k are in the reciprocal axes of the conventional cell.", "The remaining notes are on the crystal's structure and ground state.", "The gap of a halide in r²SCAN+rVV10 is typically 25 to 35% too narrow, by our tests."], "values": {"r²SCAN_gap_without_the_coupling_eV": 3.35, "r²SCAN_gap_with_the_coupling_eV": 3.26, "valence_top_at": "zone-boundary point k = (1, 0, −0.5)", "conduction_bottom_at": "zone-boundary point k = (1, 0, −0.5)", "valence_spin_splitting_meV": 0, "valence_spin_splitting_coefficient_α_eV_Å": 0, "conduction_spin_splitting_meV": 0, "conduction_spin_splitting_coefficient_α_eV_Å": 0}, "structure": {"cell": {"a": 22.001, "b": 5.043, "c": 10.109, "beta": 103.22}, "sites": [["Rb", "2a", 0, 0, 0], ["Rb", "4i", 0.3341, 0, 0.6653], ["K", "4i", 0.3334, 0, 0.1662], ["In", "2c", 0, 0, 0.5], ["I", "4i", 0.1637, 0, 0.591], ["I", "4i", 0.1693, 0, 0.0777], ["I", "4i", 0.4969, 0, 0.2576]], "relaxed_in": "r²SCAN+rVV10", "starting_structure": "a calculated one from the Alexandria database"}, "ground_state": {"method": "r²SCAN+rVV10", "program": "dft", "energy_above_hull_meV_per_atom": 16, "magnetic_order": "none"}, "notes_on_the_results": {"notes": ["Without the coupling, neither edge is a threefold level that lies clear of the other bands, so no split-off energy is given."]}, "run_times": {"this_property": ["r²SCAN single point, 2 runs (12 atoms): 15 s (25 k-points) and 35 s (80 k-points) on 4 vCPUs (Intel Xeon).", "r²SCAN single point with band energies, 2 runs (12 atoms, 25 k-points): 12 s (bands at 40 k-points) and 13 s (bands at 50 k-points) on 16 vCPUs (Intel Xeon).", "r²SCAN single point with band energies (12 atoms, 25 k-points, bands at 15 k-points): 32 s on 4 vCPUs (Intel Xeon).", "r²SCAN+SOC single point with band energies (12 atoms, 25 k-points, with a search for the band edges over many further k-points): 22 s on 16 vCPUs (AMD EPYC).", "Together these used 18 vCPU-minutes."]}}